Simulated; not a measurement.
{"formula": "Cs5As2Br2", "space_group": "Cmce", "property": "Bader charges", "method": {"name": "r²SCAN+rVV10, with Bader's analysis of the density", "program": "our DFT code", "known_error": "In our tests on over 100 crystals, our DFT code's and VASP's mean charges of an element differed by 0.01 e in the median, and by about 0.3 e at most, in perchlorates, where our DFT code's match a calculation with all the electrons."}, "notes": ["A Bader charge is not an oxidation state: in a salt it's usually smaller, and in an alloy it also counts how the atoms share the space.", "Our own script averages the atoms' charges, and gives any maximum of the density on a bond between two like atoms of a non-metal or metalloid to those atoms.", "The remaining notes are on the crystal's structure and ground state.", "r²SCAN+rVV10 can choose the wrong magnetic order, or give one to a crystal that really has none."], "caution": "The crystal's structure or ground state is in some doubt; see the notes after the results.", "values": {"mean_charges_e": {"Cs": 0.75, "As": -1.03, "Br": -0.83}, "mean_basin_volumes_Å3": {"Cs": 40.6, "As": 44.1, "Br": 46.2}}, "structure": {"cell": {"a": 18.664, "b": 9.057, "c": 9.081}, "sites": [["Cs", "4a", 0, 0, 0], ["Cs", "16g", 0.1399, 0.1757, 0.3252], ["As", "8f", 0, 0.0938, 0.5935], ["Br", "8d", 0.2057, 0, 0]], "relaxed_in": "r²SCAN+rVV10", "starting_structure": "a calculated one from the Alexandria database"}, "ground_state": {"method": "r²SCAN+rVV10", "program": "our DFT code", "energy_above_hull_meV_per_atom": 18, "magnetic_order": "antiferromagnetic"}, "notes_on_the_results": {"notes": ["The remaining notes are on the crystal's structure and ground state.", "In r²SCAN+rVV10, a gap as narrow as this crystal's is often half the real one, or less."]}, "run_times": {"this_property": ["Our DFT code, r²SCAN+rVV10 single point with Bader charges (36 atoms, 72 k-points, spin-polarised): 5.5 min on 16 vCPUs (Intel Xeon)."]}}